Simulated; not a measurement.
{"formula": "HgCd2Te2Se", "space_group": "Cmc2_1", "property": "spin–orbit splittings at the band edges", "method": {"name": "r²SCAN with spin–orbit coupling", "program": "dft", "known_error": "In our tests on 11 semiconductors with no atom heavier than tellurium, r²SCAN's split-off energies were typically 5% under the measured ones (in Carrier and Wei, arXiv:cond-mat/0403409), while its gaps are usually too narrow, and its spin splittings have had only one test against measurement (Sakano et al., arXiv:1205.3005)."}, "notes": ["The bands, and so the gap, were made self-consistent with spin–orbit coupling, with no atom moved.", "Coordinates of k are in the reciprocal axes of the conventional cell.", "The remaining notes are on the crystal's structure and ground state.", "Without spin–orbit coupling, a narrow gap in r²SCAN+rVV10 of a compound of Sb, Te, Hg or Tl can be too wide as well as too narrow.", "With spin–orbit coupling a gap in r²SCAN+rVV10 is usually too narrow, so it needn't be nearer the real one than the gap without."], "caution": "Some of these results are doubtful; see the notes after them.", "values": {"r²SCAN_gap_without_the_coupling_eV": 0.62, "r²SCAN_gap_with_the_coupling_eV": 0.43, "valence_top_at": "near k = (0, 0.01, 0)", "conduction_bottom_at": "near k = (0, 0.01, 0)", "valence_spin_splitting_meV": 5, "valence_spin_splitting_coefficient_α_eV_Å": 0.44, "conduction_spin_splitting_meV": 7, "conduction_spin_splitting_coefficient_α_eV_Å": 0.65}, "structure": {"cell": {"a": 13.528, "b": 7.801, "c": 7.404}, "sites": [["Hg", "4a", 0, 0.1631, 0], ["Cd", "8b", 0.158, 0.3232, 0.4751], ["Te", "8b", 0.1656, 0.3336, 0.8561], ["Se", "4a", 0, 0.1575, 0.361]], "relaxed_in": "r²SCAN+rVV10", "starting_structure": "a calculated one from the Alexandria database"}, "ground_state": {"method": "r²SCAN+rVV10", "program": "dft", "energy_above_hull_meV_per_atom": 35, "magnetic_order": "none"}, "notes_on_the_results": {"notes": ["r²SCAN's gap with the coupling, 0.43 eV, is well under HSE06's with spin–orbit coupling, 0.78, which can make the spin splittings many times too large.", "Without the coupling, the valence edge at Γ has three levels within 76 meV. With it, the second pair of levels there lies 49 meV lower than the first, and the third 663 meV lower. The closest fit to one threefold level has a split-off energy of 636 meV. That doesn't count as a value, since without the coupling another level lies 755 meV lower, and the coupling here may be strong enough to mingle the two.", "Without the coupling, the conduction edge isn't a threefold level that lies clear of the other bands, so it gets no split-off energy.", "Spins at the valence edge: the band's two branches lie 4.8 meV apart. The edge lies 0.006 Å⁻¹ from Γ, where time reversal makes them meet, and under 1 meV higher than the band there. Near Γ they part by 2αk, with a linear coefficient α of 0.44 eV Å along [0 1 0], 0.26 along [1 0 0], and next to nothing at right angles to both. The spins circle round the point at right angles to k, in Rashba's pattern. Their component along any one axis makes up at most 83% of their squared length, with each direction of k weighted by its splitting squared. But the spin–orbit field that splits the branches keeps less to one axis than the spins do, since they follow it more fully along some axes than along others. The field's share, which is the largest α² over the sum of α² along α's three principal axes, is 74%, and counts as the overall share. Rashba's pattern makes up 87% of the spins' squared length, with the same weights.", "Spins at the conduction edge: the band's two branches lie 7.2 meV apart. The edge lies 0.006 Å⁻¹ from Γ, where time reversal makes them meet, and under 1 meV lower than the band there. Near Γ they part by 2αk, with a linear coefficient α of 0.65 eV Å along [0 1 0], 0.57 along [1 0 0], and next to nothing at right angles to both. The spins circle round the point at right angles to k, in Rashba's pattern. Their component along any one axis makes up at most 56% of their squared length, with each direction of k weighted by its splitting squared. Rashba's pattern makes up 100% of the spins' squared length, with the same weights."]}, "run_times": {"this_property": ["r²SCAN single point, 2 runs (12 atoms): 14 s (3×3×3 k-mesh) and 35 s (5×5×5 k-mesh) on 4 vCPUs (AMD EPYC).", "r²SCAN single point with band energies (12 atoms, 72 k-points, bands at 76 k-points): 23 s on 16 vCPUs (AMD EPYC).", "r²SCAN single point with band energies (12 atoms, 72 k-points, bands at 4 k-points): 23 s on 4 vCPUs (AMD EPYC).", "r²SCAN+SOC single point with band energies (12 atoms, 36 k-points, with a search for the band edges over many further k-points): 1.8 min on 16 vCPUs (AMD EPYC).", "Together these used 39 vCPU-minutes."]}}